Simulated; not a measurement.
{"formula": "RhSb3S8", "space_group": "R-3m", "property": "phonon spectrum", "method": {"name": "harmonic phonons by finite displacements in r²SCAN+rVV10", "program": "The DFT code for the forces and phonopy 4.13 for the interpolation, with our own scripts for the force constants and sums", "known_error": "In our tests on crystals that r²SCAN makes metals without moments, the entropy at 298 K was typically 2% from the measured one and at worst 13% too low (13 crystals), the highest optical frequency at Γ, without any longitudinal shift, typically 4% and at worst 14% (14), and the zone's boundary wasn't tested."}, "notes": ["The force constants are from frozen waves at 4 distinct wavevectors, on a superlattice that is at least 14 Å across. The softest waves were calculated again with more k-points.", "The electrons are smeared by 0.15 eV, which weakens any anomaly that comes from the Fermi surface.", "The sums over the modes are given whether or not the crystal survives to each temperature, and leave out anharmonicity, thermal expansion and the electrons' part.", "The k-points can move a metal's low modes far: in our tests a denser mesh raised one by half in one metal, and made a large imaginary one real in another.", "An instability that the Fermi surface causes between the calculated wavevectors could be missed, as could a weak one to a uniform strain.", "The Debye temperature is that of a Debye spectrum with the same mean frequency, and can lie far from the usual one, which rests on the sound waves.", "The dispersion's lines are in the reciprocal axes of the conventional cell, and run from Γ up to the wave that doubles the primitive cell. A point with * is interpolated, which is least sure for the lowest branches, and can make a real mode imaginary.", "Wavevectors q are in the reciprocal axes of the conventional cell.", "The values leave out spin–orbit coupling."], "values": {"has_imaginary_modes": false, "highest_frequency_cm-1": 351, "optical_frequencies_at_gamma_cm-1": [72, 72, 98, 112, 112, 114, 160, 160, 164, 164, 172, 188, 188, 216, 216, 225, 229, 231, 232, 232, 254, 254, 259, 259, 268, 275, 275, 299, 299, 304, 306, 312, 343], "frequencies_at_zone_boundary_cm-1": {"q = (0, 0, 3/2)": [30, 30, 50, 75, 75, 97, 110, 110, 124, 154, 154, 163, 163, 166, 186, 186, 211, 211, 221, 232, 234, 234, 236, 256, 256, 261, 261, 281, 281, 283, 295, 298, 298, 309, 310, 351], "q = (0, 1/2, 1)": [48, 59, 61, 69, 71, 107, 109, 112, 112, 119, 121, 127, 152, 158, 182, 184, 198, 209, 224, 227, 233, 255, 256, 260, 260, 263, 263, 273, 277, 279, 292, 295, 297, 300, 307, 322], "q = (1/2, 0, 1/2)": [52, 54, 64, 64, 69, 101, 114, 117, 118, 123, 129, 133, 150, 154, 177, 189, 195, 220, 228, 229, 234, 250, 256, 260, 262, 264, 267, 270, 277, 287, 290, 292, 297, 297, 314, 319]}, "dispersion_cm-1": {"(ζ, 0, 0)": {"ζ = 0": [0, 0, 0, 72, 72, 98, 113, 113, 114, 160, 160, 164, 164, 172, 188, 188, 216, 216, 225, 229, 231, 232, 232, 254, 254, 259, 259, 268, 275, 275, 299, 299, 304, 306, 312, 343], "ζ = 3/4*": [38, 39, 67, 70, 75, 91, 109, 112, 117, 137, 141, 157, 158, 159, 183, 185, 201, 211, 224, 233, 234, 240, 243, 259, 261, 262, 264, 278, 279, 284, 291, 293, 299, 304, 309, 338], "ζ = 3/2": [48, 59, 61, 69, 71, 107, 109, 112, 112, 119, 121, 127, 152, 158, 182, 184, 198, 209, 224, 227, 233, 255, 256, 260, 260, 263, 263, 273, 277, 279, 292, 295, 297, 300, 307, 322]}, "(ζ, ζ, 0)": {"ζ = 0": [0, 0, 0, 72, 72, 98, 113, 113, 114, 160, 160, 164, 164, 172, 188, 188, 216, 216, 225, 229, 231, 232, 232, 254, 254, 259, 259, 268, 275, 275, 299, 299, 304, 306, 312, 343], "ζ = 1/3*": [49, 60, 63, 78, 82, 84, 94, 104, 121, 123, 131, 145, 145, 168, 172, 175, 192, 215, 219, 241, 243, 248, 257, 258, 263, 263, 268, 270, 271, 284, 291, 294, 298, 301, 306, 317], "ζ = 1/2": [48, 59, 61, 69, 71, 107, 109, 112, 112, 119, 121, 127, 152, 158, 182, 184, 198, 209, 224, 227, 233, 255, 256, 260, 260, 263, 263, 273, 277, 279, 292, 295, 297, 300, 307, 322]}, "(0, 0, ζ)": {"ζ = 0": [0, 0, 0, 72, 72, 98, 113, 113, 114, 160, 160, 164, 164, 172, 188, 188, 216, 216, 225, 229, 231, 232, 232, 254, 254, 259, 259, 268, 275, 275, 299, 299, 304, 306, 312, 343], "ζ = 3/4*": [21, 21, 35, 73, 73, 97, 111, 111, 120, 157, 157, 164, 164, 169, 186, 186, 213, 213, 222, 230, 234, 234, 234, 257, 257, 259, 259, 276, 278, 278, 298, 298, 299, 307, 312, 347], "ζ = 3/2": [30, 30, 50, 75, 75, 97, 110, 110, 124, 154, 154, 163, 163, 166, 186, 186, 211, 211, 221, 232, 234, 234, 236, 256, 256, 261, 261, 281, 281, 283, 295, 298, 298, 309, 310, 351]}}, "density_of_states": {"bin_width_cm-1": 20, "percent_of_modes": [0, 2, 4, 7, 4, 8, 5, 6, 4, 6, 4, 9, 8, 14, 10, 7, 2, 0]}, "mean_frequency_cm-1": 198, "mean_frequency_by_element_cm-1": {"Rh": 194, "Sb": 131, "S": 223}, "debye_temperature_of_the_mean_frequency_K": 379, "widest_gap_cm-1": 0, "zero_point_energy_meV_per_atom": 36.8, "vibrational_free_energy_meV_per_atom": {"50 K": 36, "100 K": 33, "200 K": 16, "298 K": -10, "600 K": -135, "1000 K": -358}, "vibrational_entropy_J_per_K_mol_atoms": {"50 K": 3.2, "100 K": 9.6, "200 K": 21.8, "298 K": 30.5, "600 K": 47.1, "1000 K": 59.7}, "isochoric_heat_capacity_J_per_K_mol_atoms": {"50 K": 5.7, "100 K": 13.5, "200 K": 20.7, "298 K": 22.9, "600 K": 24.4, "1000 K": 24.7}, "isochoric_specific_heat_at_298_K_J_per_g_K": 0.379, "mean_on_site_force_constant_N_per_m": {"Rh": 275, "Sb": 163, "S": 104}, "rms_displacement_along_one_axis_at_298_K_Å": {"Rh": 0.091, "Sb": 0.105, "S": 0.114}, "rms_displacement_along_one_axis_at_0_K_Å": {"Rh": 0.035, "Sb": 0.039, "S": 0.054}, "rms_displacement_by_axis_at_298_K_Å": {"Rh": {"c": 0.109, "perpendicular to c": 0.081}, "Sb": {"c": 0.133, "perpendicular to c": 0.088}, "S": {"c": 0.119, "perpendicular to c": 0.111}}}, "structure": {"cell": {"a": 7.248, "c": 17.381}, "sites": [["Rh", "3a", 0, 0, 0], ["Sb", "9e", 0.5, 0, 0], ["S", "6c", 0, 0, 0.2437], ["S", "18h", 0.1544, 0.8456, 0.0812]], "relaxed_in": "r²SCAN+rVV10", "starting_structure": "a calculated one from the Alexandria database"}, "ground_state": {"method": "r²SCAN+rVV10", "program": "dft", "energy_above_hull_meV_per_atom": 70, "magnetic_order": "none"}, "notes_on_the_results": {"notes": ["The zone's boundary is listed only where a wave doubles the cell. The softest mode there has 54% of its kinetic energy on Sb, 32% on S and 14% on Rh, and moves the atoms mostly perpendicular to c.", "The spectrum has no gap wider than 6 cm⁻¹."]}, "run_times": {"this_property": ["r²SCAN+rVV10 single point (12 atoms, 6×6×6 k-mesh): 17 s on 4 vCPUs (Intel Xeon).", "r²SCAN+rVV10 single point, 47 runs: from 9 s (12 atoms, 6×6×6 k-mesh) to 1.9 min (24 atoms, 256 k-points) on 16 vCPUs, summing to 30 min.", "phonopy, phonon spectrum and thermal properties from given force constants (12 atoms): 1 s on 4 vCPUs (AMD EPYC).", "phonopy, phonon density of states from given force constants (12 atoms): 1 s on 4 vCPUs (AMD EPYC).", "phonopy, phonon dispersion from given force constants (12 atoms): 1 s on 4 vCPUs (AMD EPYC).", "Together these used 8.1 vCPU-hours."]}}